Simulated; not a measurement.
{"material": "Sc(0001) on RuO₂(110) (rutile structure)", "family": "metal films on ceramics with which they would react", "design": {"metal": "Sc(0001)", "substrate": "RuO2(110)"}, "interface": "Sc(0001) on RuO₂(110) (rutile structure)", "metal_structure": "hcp", "model": "A clean film on a clean face, at 0 K. It is strained to a common cell with at least six of its atoms to a layer, and never to a smaller one or a multiple of that, even where the two lattices match, so it usually meets the face at many different sites. The work of adhesion is the work to part them, or twice the metal's surface energy if that is less. The contact angle follows from it by the Young–Dupré equation.", "method": "r²SCAN+rVV10 with PAW at 450 eV, in the DFT code. The learned potential PET-MAD searched for the face's reconstruction and the film's placing, and DFT relaxed the lowest that it found, with the ceramic's lower half held and the film's outer layers rigid. There is no dipole correction. Each material's crystal and surface energy, and an insulator's band edges, were calculated once beforehand, and aren't among this design's timed runs.", "check_against_measurements": {"summary": "This method failed its check. On 45 pairs that would react, changes in the work of adhesion were 1.3 J/m² from those of liquid drops, mostly read at second hand, where 0.45 was allowed and predicting none gives 0.94. Under half of the large changes had the right sign. The drops' works were divided by 0.78, for temperature. A real drop lies on the products of its reaction, while this film lies on the unreacted crystal. The angle was not scored, and the height and any barrier are unchecked.", "properties": {}}, "caution": "Some of these results are doubtful; see the notes after them.", "work_of_adhesion_J_per_m2": 3.0, "work_to_part_J_per_m2": 6.5, "work_to_part_before_sides_relax_J_per_m2": 9.26, "work_to_part_by_PET_MAD_J_per_m2": 5.89, "given_back_as_sides_relax_J_per_m2": {"film": 0.63, "ceramic": 2.13}, "contact_angle_degrees": 0, "metal_surface_energy_J_per_m2": 1.5, "ceramic_surface_energy_mean_of_both_faces_J_per_m2": 1.71, "first_layer_above_highest_ceramic_atom_angstrom": 0.42, "first_layer_to_nearest_ceramic_atom": {"Sc–O": {"least_angstrom": 2.02, "mean_angstrom": 2.06, "film_atoms": 12, "film_atoms_near_the_least": 12, "near_means_within_angstrom": 0.35}, "Sc–Ru": {"least_angstrom": 2.48, "mean_angstrom": 2.62, "film_atoms": 12, "film_atoms_near_the_least": 12, "near_means_within_angstrom": 0.35}}, "in_the_top_angstrom_of_a_cell_of_the_bare_face": "1 O", "area_angstrom2": 117.6, "film_principal_strains": [0.0636, -0.0337], "angle_as_laid_between_film_shortest_in_plane_bond_and_face_shortest_repeat_degrees": 17.4, "k_mesh": [3, 2, 1], "crystals": ["RuO₂ is indexed in P42/mnm, with a = 4.467 Å, c = 3.104 Å, as DFT relaxed it. It started from the Crystallography Open Database's entry 9007541, which PET-MAD relaxed first."], "structure_relaxed_by_PET_MAD": {"cell_angstrom": [[0.0, -9.311, 0.0], [12.634, -3.104, 0.0], [0.0, 0.0, 28.638]], "elements": ["O", "O", "O", "O", "O", "O", "Ru", "Ru", "Ru", "Ru", "Ru", "Ru", "Ru", "Ru", "Ru", "Ru", "Ru", "Ru", "O", "O", "O", "O", "O", "O", "O", "O", "O", "O", "O", "O", "O", "O", "O", "O", "O", "O", "O", "O", "O", "O", "O", "O", "Ru", "Ru", "Ru", "Ru", "Ru", "Ru", "Ru", "Ru", "Ru", "Ru", "Ru", "Ru", "O", "O", "O", "O", "O", "O", "O", "O", "O", "O", "O", "O", "O", "O", "O", "O", "O", "O", "O", "O", "O", "O", "O", "O", "Ru", "Ru", "Ru", "Ru", "Ru", "Ru", "Ru", "Ru", "Ru", "Ru", "Ru", "Ru", "O", "O", "O", "O", "O", "O", "O", "O", "O", "O", "O", "O", "O", "O", "O", "O", "O", "O", "Sc", "Sc", "Sc", "Sc", "Sc", "Sc", "Sc", "Sc", "Sc", "Sc", "Sc", "Sc", "Sc", "Sc", "Sc", "Sc", "Sc", "Sc", "Sc", "Sc", "Sc", "Sc", "Sc", "Sc", "Sc", "Sc", "Sc", "Sc", "Sc", "Sc", "Sc", "Sc", "Sc", "Sc", "Sc", "Sc", "Sc", "Sc", "Sc", "Sc", "Sc", "Sc", "Sc", "Sc", "Sc", "Sc", "Sc", "Sc"], "positions_angstrom": [[3.157, -9.313, 5.5], [3.157, -6.209, 5.5], [9.475, -9.313, 5.5], [3.157, -3.105, 5.5], [9.475, -6.209, 5.5], [9.475, -3.105, 5.5], [6.316, -9.313, 6.749], [6.316, -6.209, 6.749], [12.633, -9.313, 6.749], [6.316, -3.105, 6.749], [12.633, -6.209, 6.749], [12.633, -3.105, 6.749], [3.158, -7.761, 6.582], [3.158, -4.657, 6.582], [9.475, -7.761, 6.582], [3.158, -1.553, 6.582], [9.475, -4.657, 6.582], [9.475, -10.864, 6.582], [1.203, -7.761, 6.62], [1.203, -4.657, 6.62], [7.52, -7.761, 6.62], [1.203, -1.553, 6.62], [7.52, -4.657, 6.62], [7.52, -10.865, 6.62], [5.112, -7.761, 6.62], [5.112, -4.658, 6.62], [11.43, -7.761, 6.62], [5.112, -1.554, 6.62], [11.43, -4.658, 6.62], [11.43, -10.865, 6.62], [3.158, -9.312, 7.896], [3.158, -6.208, 7.896], [9.475, -9.312, 7.896], [3.158, -3.104, 7.896], [9.475, -6.208, 7.896], [9.475, -3.104, 7.896], [6.317, -9.312, 8.608], [6.317, -6.208, 8.608], [12.634, -9.312, 8.608], [6.317, -3.104, 8.608], [12.634, -6.208, 8.608], [12.634, -3.104, 8.608], [3.159, -9.311, 9.824], [3.159, -6.208, 9.824], [9.476, -9.311, 9.824], [3.159, -3.104, 9.824], [9.476, -6.208, 9.824], [9.476, -3.104, 9.824], [6.317, -7.76, 9.824], [6.317, -4.656, 9.824], [0.0, -4.656, 9.824], [6.317, -1.552, 9.824], [0.0, -1.552, 9.824], [0.0, -7.76, 9.824], [4.388, -7.76, 9.824], [4.388, -4.656, 9.824], [10.705, -7.76, 9.824], [4.388, -1.552, 9.824], [10.705, -4.656, 9.824], [10.705, -10.863, 9.824], [1.929, -7.76, 9.824], [1.929, -4.656, 9.824], [8.246, -7.76, 9.824], [1.929, -1.552, 9.824], [8.246, -4.656, 9.824], [8.246, -10.863, 9.824], [6.318, -9.309, 11.079], [6.318, -6.21, 11.079], [12.583, -9.31, 11.079], [6.314, -3.103, 11.076], [12.584, -6.207, 11.088], [12.584, -3.104, 11.082], [3.194, -9.297, 11.744], [3.197, -6.204, 11.748], [9.613, -9.321, 11.756], [3.198, -3.108, 11.744], [9.614, -6.226, 11.757], [9.614, -3.118, 11.757], [6.358, -9.32, 13.11], [6.358, -6.22, 13.112], [12.721, -9.293, 13.138], [6.36, -3.117, 13.101], [12.728, -6.188, 13.152], [12.728, -3.09, 13.141], [3.198, -7.751, 12.89], [3.2, -4.649, 12.888], [9.543, -7.779, 12.945], [3.203, -1.54, 12.853], [9.54, -4.678, 12.936], [9.541, -10.879, 12.932], [1.259, -7.742, 12.931], [1.265, -4.642, 12.938], [7.593, -7.772, 12.98], [1.269, -1.536, 12.949], [7.589, -4.67, 12.96], [7.589, -10.874, 12.956], [5.12, -7.769, 13.079], [5.124, -4.668, 13.061], [11.462, -7.743, 13.662], [5.123, -1.559, 13.042], [11.459, -4.648, 13.647], [11.457, -10.852, 13.629], [3.213, -9.243, 14.791], [3.204, -6.17, 14.606], [9.226, -9.344, 14.55], [3.229, -3.069, 14.725], [9.21, -6.25, 14.535], [9.243, -3.138, 14.507], [7.902, -7.82, 15.023], [7.927, -4.691, 15.003], [4.773, -10.817, 15.045], [11.189, -9.328, 15.142], [11.157, -6.194, 15.151], [7.914, -10.92, 14.993], [14.215, -10.763, 15.002], [14.18, -7.656, 14.998], [11.197, -12.41, 15.132], [17.374, -10.824, 15.082], [17.364, -7.741, 15.06], [14.278, -13.886, 15.014], [9.255, -10.334, 18.021], [8.181, -6.938, 18.09], [6.935, -12.859, 17.934], [12.39, -11.182, 17.924], [11.359, -7.81, 18.052], [10.166, -13.663, 18.058], [15.555, -12.034, 17.874], [14.491, -8.68, 18.052], [13.217, -14.525, 17.951], [6.116, -9.54, 17.885], [17.708, -9.354, 18.038], [16.43, -15.328, 17.955], [7.889, -8.93, 20.546], [6.836, -5.568, 20.546], [5.783, -11.516, 20.546], [11.048, -9.706, 20.546], [9.995, -6.343, 20.546], [8.942, -12.292, 20.546], [14.206, -10.482, 20.546], [13.154, -7.119, 20.546], [12.101, -13.068, 20.546], [17.365, -11.258, 20.546], [16.312, -7.895, 20.546], [15.259, -13.844, 20.546], [9.293, -10.309, 23.138], [8.24, -6.947, 23.138], [7.187, -12.896, 23.138], [12.452, -11.085, 23.138], [11.399, -7.723, 23.138], [10.346, -13.672, 23.138], [15.61, -11.861, 23.138], [14.557, -8.499, 23.138], [13.504, -14.448, 23.138], [6.134, -9.533, 23.138], [17.716, -9.275, 23.138], [16.663, -15.224, 23.138]]}, "structure_relaxed_by_DFT": {"cell_angstrom": [[0.0, -9.311, 0.0], [12.634, -3.104, 0.0], [0.0, 0.0, 28.638]], "elements": ["O", "O", "O", "O", "O", "O", "Ru", "Ru", "Ru", "Ru", "Ru", "Ru", "Ru", "Ru", "Ru", "Ru", "Ru", "Ru", "O", "O", "O", "O", "O", "O", "O", "O", "O", "O", "O", "O", "O", "O", "O", "O", "O", "O", "O", "O", "O", "O", "O", "O", "Ru", "Ru", "Ru", "Ru", "Ru", "Ru", "Ru", "Ru", "Ru", "Ru", "Ru", "Ru", "O", "O", "O", "O", "O", "O", "O", "O", "O", "O", "O", "O", "O", "O", "O", "O", "O", "O", "O", "O", "O", "O", "O", "O", "Ru", "Ru", "Ru", "Ru", "Ru", "Ru", "Ru", "Ru", "Ru", "Ru", "Ru", "Ru", "O", "O", "O", "O", "O", "O", "O", "O", "O", "O", "O", "O", "O", "O", "O", "O", "O", "O", "Sc", "Sc", "Sc", "Sc", "Sc", "Sc", "Sc", "Sc", "Sc", "Sc", "Sc", "Sc", "Sc", "Sc", "Sc", "Sc", "Sc", "Sc", "Sc", "Sc", "Sc", "Sc", "Sc", "Sc", "Sc", "Sc", "Sc", "Sc", "Sc", "Sc", "Sc", "Sc", "Sc", "Sc", "Sc", "Sc", "Sc", "Sc", "Sc", "Sc", "Sc", "Sc", "Sc", "Sc", "Sc", "Sc", "Sc", "Sc"], "positions_angstrom": [[3.157, -9.313, 5.5], [3.157, -6.209, 5.5], [9.475, -9.313, 5.5], [3.157, -3.105, 5.5], [9.475, -6.209, 5.5], [9.475, -3.105, 5.5], [6.316, -9.313, 6.749], [6.316, -6.209, 6.749], [12.633, -9.313, 6.749], [6.316, -3.105, 6.749], [12.633, -6.209, 6.749], [12.633, -3.105, 6.749], [3.158, -7.761, 6.582], [3.158, -4.657, 6.582], [9.475, -7.761, 6.582], [3.158, -1.553, 6.582], [9.475, -4.657, 6.582], [9.475, -10.864, 6.582], [1.203, -7.761, 6.62], [1.203, -4.657, 6.62], [7.52, -7.761, 6.62], [1.203, -1.553, 6.62], [7.52, -4.657, 6.62], [7.52, -10.865, 6.62], [5.112, -7.761, 6.62], [5.112, -4.658, 6.62], [11.43, -7.761, 6.62], [5.112, -1.554, 6.62], [11.43, -4.658, 6.62], [11.43, -10.865, 6.62], [3.158, -9.312, 7.896], [3.158, -6.208, 7.896], [9.475, -9.312, 7.896], [3.158, -3.104, 7.896], [9.475, -6.208, 7.896], [9.475, -3.104, 7.896], [6.317, -9.312, 8.608], [6.317, -6.208, 8.608], [12.634, -9.312, 8.608], [6.317, -3.104, 8.608], [12.634, -6.208, 8.608], [12.634, -3.104, 8.608], [3.159, -9.311, 9.824], [3.159, -6.208, 9.824], [9.476, -9.311, 9.824], [3.159, -3.104, 9.824], [9.476, -6.208, 9.824], [9.476, -3.104, 9.824], [6.317, -7.76, 9.824], [6.317, -4.656, 9.824], [0.0, -4.656, 9.824], [6.317, -1.552, 9.824], [0.0, -1.552, 9.824], [0.0, -7.76, 9.824], [4.388, -7.76, 9.824], [4.388, -4.656, 9.824], [10.705, -7.76, 9.824], [4.388, -1.552, 9.824], [10.705, -4.656, 9.824], [10.705, -10.863, 9.824], [1.929, -7.76, 9.824], [1.929, -4.656, 9.824], [8.246, -7.76, 9.824], [1.929, -1.552, 9.824], [8.246, -4.656, 9.824], [8.246, -10.863, 9.824], [6.322, -9.313, 11.053], [6.324, -6.21, 11.039], [12.535, -9.315, 11.05], [6.318, -3.106, 11.043], [12.543, -6.211, 11.058], [12.538, -3.107, 11.049], [3.18, -9.296, 11.725], [3.18, -6.196, 11.729], [9.617, -9.323, 11.755], [3.183, -3.087, 11.726], [9.616, -6.228, 11.752], [9.616, -3.118, 11.75], [6.36, -9.324, 13.135], [6.364, -6.22, 13.113], [12.724, -9.27, 13.197], [6.36, -3.118, 13.123], [12.737, -6.169, 13.218], [12.734, -3.066, 13.192], [3.19, -7.744, 12.89], [3.195, -4.631, 12.878], [9.537, -7.785, 12.926], [3.195, -1.527, 12.875], [9.53, -4.682, 12.911], [9.53, -10.889, 12.916], [1.249, -7.722, 12.955], [1.257, -4.626, 12.959], [7.596, -7.772, 12.985], [1.258, -1.518, 12.949], [7.59, -4.667, 12.959], [7.587, -10.877, 12.984], [5.123, -7.767, 13.05], [5.125, -4.67, 13.028], [11.408, -7.729, 13.743], [5.121, -1.563, 13.061], [11.403, -4.637, 13.707], [11.398, -10.834, 13.69], [3.216, -9.246, 14.638], [3.225, -6.172, 14.52], [9.243, -9.357, 14.46], [3.249, -3.072, 14.633], [9.221, -6.242, 14.46], [9.241, -3.147, 14.428], [7.913, -7.836, 15.037], [7.917, -4.711, 15.009], [4.804, -10.827, 15.058], [11.195, -9.305, 15.174], [11.156, -6.184, 15.171], [7.934, -10.924, 15.032], [14.228, -10.746, 15.005], [14.216, -7.629, 15.004], [11.192, -12.396, 15.137], [17.418, -10.826, 15.037], [17.428, -7.71, 15.021], [14.255, -13.85, 15.006], [9.258, -10.294, 18.045], [8.202, -6.914, 18.124], [6.881, -12.814, 17.925], [12.386, -11.159, 17.975], [11.344, -7.788, 18.13], [10.109, -13.641, 18.097], [15.563, -12.058, 17.927], [14.467, -8.691, 18.088], [13.197, -14.498, 17.966], [6.111, -9.517, 17.852], [17.664, -9.338, 18.076], [16.34, -15.317, 17.997], [7.939, -8.878, 20.624], [6.886, -5.515, 20.624], [5.833, -11.464, 20.624], [11.098, -9.654, 20.624], [10.045, -6.291, 20.624], [8.992, -12.24, 20.624], [14.256, -10.429, 20.624], [13.203, -7.067, 20.624], [12.15, -13.016, 20.624], [17.415, -11.205, 20.624], [16.362, -7.843, 20.624], [15.309, -13.792, 20.624], [9.343, -10.257, 23.217], [8.29, -6.894, 23.217], [7.237, -12.843, 23.217], [12.501, -11.033, 23.217], [11.448, -7.67, 23.217], [10.396, -13.619, 23.217], [15.66, -11.809, 23.217], [14.607, -8.446, 23.217], [13.554, -14.395, 23.217], [6.184, -9.481, 23.217], [17.766, -9.222, 23.217], [16.713, -15.171, 23.217]]}, "work_of_adhesion_is_capped": "The calculated work to part is larger than the metal's own work of cohesion, so the work of adhesion is the latter. The work to part is the interface's, and a margin of under about 0.1 J/m² doesn't settle which would break first.", "notes_on_the_results": {"known_limit": "There is no Hubbard U, and no spin unless the metal is a magnet, so the oxide's metal ions at the cut face may be poorly described. ", "warnings": ["The first layer's atoms have moved sideways against one another by 1.0 Å in rms, so that layer has turned or rearranged under the rest of the film, and the results are for that structure. In PET-MAD this placing takes 5.89 J/m² to part, against a median of 6.04 for all 16.", "The ceramic's top, from which the height is taken, is at its highest O, and 0.48 Å above the bare face's. Of the atoms in its outer 1 Å, 9 of 9 O have risen by 0.28 to 0.72 Å and 3 of 3 Ru have risen by 0.30 to 0.32 Å.", "By PET-MAD's energies of known phases, these two would react, by 2.15 eV an atom. This is their contact before any new phase has grown."]}, "run_times": ["search of a film's placings with PET-MAD (156 atoms): 287 s on 16 vCPUs (Intel Xeon).", "r²SCAN+rVV10 relaxation of a slab, 7 runs (48 to 156 atoms): 76 to 2,118 s each on 16 vCPUs (AMD EPYC, Intel Xeon)."]}